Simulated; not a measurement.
{"formula": "MgAg3", "space_group": "I4/mmm", "property": "Bader charges", "method": {"name": "r²SCAN, with Bader's analysis of the density", "program": "our DFT code", "known_error": "In our tests on over 100 crystals, our DFT code's and VASP's mean charges of an element differed by 0.01 e in the median, and by about 0.3 e at most, in perchlorates, where our DFT code's match a calculation with all the electrons."}, "notes": ["A Bader charge is not an oxidation state: in a salt it's usually smaller, and in an alloy it also counts how the atoms share the space.", "Our own script averages the atoms' charges, and gives any maximum of the density on a bond between two like atoms of a non-metal or metalloid to those atoms.", "Electrons between the atoms, as in an electride, count as an atom's unless the density has a maximum there."], "values": {"mean_charges_e": {"Mg": 1.57, "Ag": -0.52}, "mean_basin_volumes_Å3": {"Mg": 6.2, "Ag": 21.2}}, "structure": {"cell": {"a": 4.127, "c": 16.363}, "sites": [["Mg", "4e", 0, 0, 0.1265], ["Ag", "4c", 0, 0.5, 0], ["Ag", "4d", 0, 0.5, 0.25], ["Ag", "4e", 0, 0, 0.3761]], "relaxed_in": "r²SCAN", "starting_structure": "a calculated one from the Alexandria database"}, "ground_state": {"method": "r²SCAN", "program": "our DFT code", "energy_above_hull_meV_per_atom": 0, "magnetic_order": "none"}, "run_times": {"this_property": ["Our DFT code, r²SCAN single point with Bader charges (8 atoms, 675 k-points): 18 s on 4 vCPUs (Intel Xeon)."]}}